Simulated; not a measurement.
{"formula": "Pt3Ag4", "space_group": "C2/m", "property": "optical response and colour of a metal", "method": {"name": "r²SCAN", "program": "dft", "known_error": "In our tests on 21 metals, its reflectance near 633 nm missed the measured one by 4 percentage points in the median, but by 19 to 28 in copper, TiN and AuAl₂, and in an earlier test by 38 in VN."}, "notes": ["The spectrum is that of independent particles, without local fields or spin–orbit coupling. The free electrons' damping isn't calculated, but taken as 0.1 eV. The transitions between bands are smeared by 0.1 eV, and their lifetimes, which would smooth peaks and dips, are left out.", "A reflectance is a flat surface's at normal incidence, and the colour is that of its mirror reflection in daylight. They and ε are means over polarisations. The film is free-standing and has that mean ε, and the sunlight is AM1.5G. The sphere is far smaller than the wavelength, and a value for a range is a mean over photon energy.", "r²SCAN puts the filled d bands of Ag too high, so any transitions from them begin too low, in a true metal by some tenths of an eV.", "The lowest plasmon is taken as the first energy at which ε₁ rises through zero with an ε₂ under 2, or under 5 if that zero is sharp. The strongest peak of energy loss can lie far higher. Over 8 eV ε₁ often grazes zero, so the plasmon can be many eV wide, and another zero could have counted. Its energy hasn't been tested against measurement."], "values": {"unscreened_plasma_energy_of_free_electrons_eV": 5.48, "least_unscreened_plasma_energy_over_polarisations_eV": 4.47, "polarisation_of_plasmon_and_onset": "in the direction in which the crystal conducts best", "lowest_plasmon_eV": 22.12, "interband_onset_eV": null, "reflectance_percent": {"450 nm": 56, "550 nm": 61, "633 nm": 63, "650 nm": 63}, "permittivity_at_633_nm": {"ε1": -8.5, "ε2": 18}, "interband_ε2": {"0.5 eV": 66, "0.75 eV": 54, "1 eV": 42, "1.25 eV": 30, "1.5 eV": 23, "2 eV": 17, "3 eV": 11, "5 eV": 4.8}, "plasmonic_quality_−ε1/ε2_at_633_nm": 0.47, "colour_CIELAB": {"L*": 82, "a*": 0, "b*": 5, "C*": 5}, "sunlight_absorbed_by_an_opaque_piece_percent": 33, "daylight_through_a_10_nm_film_percent": 26, "width_of_hyperbolic_range_eV": 0.0, "absorption_of_a_small_sphere_in_water_um2_per_um3": {"400 to 700 nm": 19, "700 to 1350 nm": 4.3}, "mean_interband_ε2_from_800_to_2500_nm": 42}, "structure": {"cell": {"a": 12.488, "b": 2.805, "c": 6.96, "beta": 110.84}, "sites": [["Pt", "2a", 0, 0, 0], ["Pt", "4i", 0.4306, 0, 0.2715], ["Ag", "4i", 0.1403, 0, 0.4386], ["Ag", "4i", 0.2845, 0, 0.8519]], "relaxed_in": "r²SCAN", "starting_structure": "a calculated one from the Alexandria database"}, "ground_state": {"method": "r²SCAN", "program": "dft", "energy_above_hull_meV_per_atom": 30, "magnetic_order": "none"}, "notes_on_the_results": {"notes": ["The free electrons' plasma energy is 5.48 eV (6.5 along b, 5.3 at 16° from c and 4.5 at 37° from a). The plasmon is given for light polarised in the direction in which the crystal conducts best. That polarisation's ε₁ first rises through zero at 5.88 eV, but with an ε₂ of 4.1 that is too damped to count as a plasmon. With such a loss a zero counts only if its width is under a fifth of its energy, and this one's width is more than that energy. The lowest zero that is sharp, or has little loss, is the plasmon at 22.12 eV.", "For light polarised in the direction in which the crystal conducts best, the ε₂ of the transitions between bands is already over 1 at 0.3 eV, the lowest energy that is looked at, so no onset is given. A clear window, in which it stays under 1 just above the plasmon, is looked for only where the plasmon lies under 5 eV.", "At 633 nm, depending on the polarisation, the reflectance runs from 61 to 65%, a contrast of 5 points by the unrounded values.", "The absorption of a small sphere of it in water has no strong, clear peak between 0.5 and 5 eV, but rises to 92 μm² per μm³ by 5 eV. The sphere's plasmon needs ε₁ near −3.5 and a small ε₂.", "From 5.81 eV to 7.31 eV, ε₁ is negative for one polarisation and positive for another. But to count as hyperbolic it has to be larger in size than ε₂ in both, and no such range is 0.05 eV wide. Within that stretch it comes nearest at 6.76 eV, where ε is −0.29 + 3.9i along b and 0.21 + 3.7i at 53° from a."]}, "run_times": {"this_property": ["r²SCAN single point with independent-particle optics (7 atoms, 525 k-points, 117 bands, k·p interpolation between the k-points): 2.7 min on 4 vCPUs (AMD EPYC)."]}}